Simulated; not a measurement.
{"formula": "Y4PtS2", "space_group": "Cmcm", "property": "relaxed structure and formation energy", "method": {"name": "r²SCAN", "program": "dft", "known_error": "On compounds other than oxides and halides in our tests, it missed measured formation enthalpies by 0.06 eV per atom and volumes by 1.6% on average. Its competing phases and elements may have used any of our builds. Put on one zero, their energies agreed within 0.13 meV per atom in nine of ten, but about one magnetic run in fifty ended in another state."}, "notes": ["A learned potential took the relaxation's first steps, and DFT finished it. No distortion of lower symmetry was looked for, except any that an order of spins or orbitals brings, so the crystal may be unstable against one.", "The values with spin–orbit coupling rest on a further run, with no atom moved and the spins started along c. All the others leave it out.", "The hull is built from a list of measured and predicted phases of these elements, in the same method. Most of those were relaxed by a learned potential and then loosely by DFT, which in a few left the potential's cell as it was.", "In our tests the cohesive energies of 22 transition metals missed by 0.4 eV per atom on average, and a compound carries its elements' errors in proportion.", "The states at the Fermi level are averaged over about 0.1 eV.", "A label such as Y1 counts that element's sites, in the structure's order.", "The formation energy is relative to hcp Y (ferromagnetic in r²SCAN, unlike the real metal; the moments lower that metal by about 40 meV per Y atom), fcc Pt and orthorhombic S₈.", "Our list of phases has no other structure of this formula, so none was compared."], "caution": "Some of these results are doubtful; see the notes after them.", "structure": {"cell": {"a": 3.829, "b": 12.783, "c": 13.631}, "sites": [["Y", "4a", 0, 0, 0], ["Y", "4c", 0, 0.4473, 0.25], ["Y", "8f", 0, 0.2821, 0.6246], ["Pt", "4c", 0, 0.1099, 0.25], ["S", "8f", 0, 0.3618, 0.0614]], "relaxed_in": "r²SCAN", "before_relaxation": {"source": "a calculated one from the Alexandria database", "space_group": "Cmcm", "cell": {"a": 3.841, "b": 12.738, "c": 13.699}, "sites": [["Y", "4a", 0, 0, 0], ["Y", "4c", 0, 0.4456, 0.25], ["Y", "8f", 0, 0.2821, 0.623], ["Pt", "4c", 0, 0.1099, 0.25], ["S", "8f", 0, 0.3614, 0.0622]]}}, "values": {"formation_energy_eV_per_atom": -1.721, "energy_above_hull_meV_per_atom": 13, "cohesive_energy_eV_per_atom": 5.73, "band_gap_eV": 0.0, "states_at_fermi_level_per_eV_per_atom": 0.47, "unenhanced_sommerfeld_coefficient_mJ_per_K2_per_mol_of_atoms": 1.1, "density_g_per_cm3": 6.12, "volume_Å3_per_atom": 23.83, "magnetic_order": "ferromagnetic", "kind_of_order_is_decided_in_this_method": false, "net_moment_μB_per_formula_unit": 0.44, "formation_energy_with_spin_orbit_eV_per_atom": -1.716, "band_gap_with_spin_orbit_eV": 0.0, "states_at_fermi_level_with_spin_orbit_per_eV_per_atom": 0.47, "dimensions_of_bonding": 3, "is_polar": false, "nearest_neighbours_Å": {"Y–S": 2.73, "Y–Pt": 2.83}, "neighbours": {"Y1": "4 S at 2.74 Å [YS₄ square]", "Y2": "2 S at 2.79 Å and 2 Pt at 2.83 Å", "Y3": "3 S (1 at 2.73 and 2 at 2.79 Å), 2 Pt at 2.91 Å and 1 Y at 3.42 Å", "Pt": "6 Y (2 at 2.83 and 4 at 2.91 Å) [trigonal prism]", "S": "6 Y (1 at 2.73, 2 at 2.74 and 3 at 2.79 Å) [SY₆ octahedron]"}, "shortest_distances_of_other_pairs_Å": {"Pt–Pt": 3.83}, "lowest_mixture_of_other_formulas": [{"formula": "Y6PtS4", "space_group": "Cmcm", "share_of_atoms": 0.786, "formation_energy_eV_per_atom": -1.935, "structure_is_by_analogy": true}, {"formula": "Y2Pt", "space_group": "Pnma", "share_of_atoms": 0.214, "formation_energy_eV_per_atom": -0.998, "structure_is_from": "the Materials Project"}], "energy_above_that_mixture_meV_per_atom": 13}, "notes_on_the_results": {"notes": ["Through its 4 S, Y1 shares edges with 4 Y, and corners with 12 Y (Y–S–Y 88 to 179°). Through its 2 S, Y2 shares corners with 10 Y (Y–S–Y 88 to 179°). Through its 3 S, Y3 shares edges with 3 Y, and corners with 9 Y (Y–S–Y 87 to 179°). That count leaves out Pt.", "The relaxed crystal is itself among the listed phases, one from Alexandria.", "The magnetic order is undecided, since the lowest states are too close to rank with confidence. DFT often gives a metal weak moments that the real one lacks, so this one's may not be real."]}, "run_times": {"relaxation_and_ground_state": ["The learned potential PET-MAD, first guess at the structure, which DFT may not use (14 atoms): 10 s on 4 vCPUs (Intel Xeon).", "r²SCAN single point, 8 runs (14 atoms): from 14 s (96 k-points, light settings) to 55 s (96 k-points, spin-polarised, light settings) on 4 vCPUs (AMD EPYC), summing to 4.9 min.", "r²SCAN single point, 5 runs: from 12 s (14 atoms, 324 k-points) to 53 s (28 atoms, 48 k-points, spin-polarised, light settings) on 16 vCPUs (AMD EPYC), summing to 2.4 min.", "r²SCAN relaxation, 2 runs (14 atoms, 180 k-points): 15 s (4 steps) and 44 s (spin-polarised, 5 steps) on 16 vCPUs (AMD EPYC).", "r²SCAN single point with band energies (14 atoms, 324 k-points, bands at 150 k-points, spin-polarised): 47 s on 16 vCPUs (AMD EPYC).", "r²SCAN single point with density of states (14 atoms, 96 k-points, 768-point k-mesh for the density of states, spin-polarised): 35 s on 16 vCPUs (AMD EPYC).", "r²SCAN+SOC single point with density of states (14 atoms, 96 k-points, 768-point k-mesh for the density of states): 1.9 min on 16 vCPUs (AMD EPYC).", "Together these used 2.1 vCPU-hours."]}}